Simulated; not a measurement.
{"formula": "KGdW2O8", "space_group": "C2/c", "property": "band gap", "method": {"name": "HSE06, without phonons or spin–orbit coupling, but for the values that name the coupling", "program": "dft", "known_error": "In our tests on 35 oxides of early transition metals to which it gave over 4 eV, HSE06's gap was always wider than the measured one, mostly an edge of absorption, by 1.0 eV on average."}, "notes": ["The least direct gap is taken within one spin.", "HSE06's band edges were sought on its k-mesh, at points where the ground state's bands lie at or near their edges, and where its own levels pointed to a narrower gap. So a place that symmetry doesn't fix is usually taken from those bands, and is only rough.", "That is with the moments along c, and is only an estimate, since a magnet's band edges may be other states in the two methods.", "Coordinates of k are in the reciprocal axes of the conventional cell.", "The remaining notes are on the crystal's structure and ground state.", "A real form can lie above another if it is made at high pressure or temperature. DFT can also misrank two forms, as r²SCAN puts rutile above anatase, and hcp Co above bcc.", "r²SCAN can choose the wrong magnetic order, or give one to a crystal that really has none."], "caution": "The crystal's structure or ground state is in some doubt; see the notes after the results.", "structure": {"cell": {"a": 8.372, "b": 10.141, "c": 7.587, "beta": 90.9}, "sites": [["K", "4e", 0, 0.1828, 0.25], ["Gd", "4e", 0, 0.7528, 0.25], ["W", "8f", 0.1929, 0.5004, 0.4828], ["O", "8f", -0.0043, 0.3801, 0.0195], ["O", "8f", 0.1764, 0.1238, 0.9266], ["O", "8f", 0.1728, 0.1299, 0.5662], ["O", "8f", 0.1825, 0.4351, 0.7522]], "relaxed_in": "r²SCAN", "starting_structure": "a calculated one from the Materials Project"}, "values": {"band_gap_eV": 4.67, "gap_type": "indirect", "valence_top_at": "Γ", "conduction_bottom_at": "near k = (0.33, 0.42, −0.22)", "least_direct_gap_eV": 4.71, "least_direct_gap_at": "near k = (0.37, 0.29, −0.17)", "band_gap_with_spin_orbit_eV": 4.63}, "measured": ["Measured: band gap 4.3 eV (single crystal)."], "ground_state": {"method": "r²SCAN", "program": "dft", "energy_above_hull_meV_per_atom": 6, "band_gap_eV": 3.58, "band_gap_with_spin_orbit_eV": 3.54, "magnetic_order": "ferromagnetic", "kind_of_order_is_decided_in_this_method": false}, "notes_on_the_results": {"notes": ["Both edges belong to the majority spin.", "The gap with spin–orbit coupling is HSE06's, less the 0.04 eV that the coupling takes from the gap in r²SCAN on this structure.", "The remaining notes are on the crystal's structure and ground state.", "The crystal lies 6 meV per atom above another structure of this formula, one built by analogy with a form of KSmW₂O₈, in space group C2/m.", "The magnetic order is undecided, since the lowest states are too close to rank with confidence."]}, "run_times": {"this_property": ["HSE06 single point with band energies (24 atoms, 3×3×3 k-mesh, bands at 7 k-points, spin-polarised): 51 s on 16 vCPUs (AMD EPYC)."]}}